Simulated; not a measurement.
{"formula": "BaCu2S2", "space_group": "I4/mmm", "property": "surface energy and band edges", "of": {"face": "(1 0 1)", "termination": "S, with Cu at 0.41 Å beneath it as cut"}, "method": {"name": "r²SCAN on a slab, with HSE06 for the band edges that are marked so", "program": "dft", "known_error": "In our tests on ten faces, ionisation energies were on average 0.4 eV off in HSE06 and 0.8 in r²SCAN, and up to 1.1 and 1.7 too low (MgO), and seven faces' affinities 0.3 and 0.4 eV off on average, and up to 0.9 and 1.2; the surface energy is untested."}, "notes": ["The band edges are the crystal's own, and leave out the face's states in the gap.", "The slab is bare and stoichiometric. A learned potential (PET-OMat) chose its cut and starting positions, from which r²SCAN relaxed it, with its middle held. A reconstruction may have been missed.", "The remaining notes are on the crystal's structure and ground state.", "A real form can lie above another if it is made at high pressure or temperature. DFT can also misrank two forms, as r²SCAN puts rutile above anatase, and hcp Co above bcc.", "r²SCAN puts Cu's and Ag's filled d levels too high, so such a compound's gap is typically 0.6 to 1.1 eV too narrow, and can close."], "structure": {"cell": {"a": 3.888, "c": 12.639}, "sites": [["Ba", "2a", 0, 0, 0], ["Cu", "4d", 0, 0.5, 0.25], ["S", "4e", 0, 0, 0.3599]], "relaxed_in": "r²SCAN", "starting_structure": "a calculated one from the Materials Project", "slab": {"atoms": 30, "thickness_A": 22.3, "surface_cell": {"a": 3.89, "b": 6.89, "gamma": 106.4}}}, "values": {"surface_energy_J_per_m2": 0.62, "ionisation_energy_eV": 4.6, "electron_affinity_eV": 3.87, "ionisation_energy_hse06_eV": 5.16, "electron_affinity_hse06_eV": 3.72, "gap_at_face_eV": 0.48, "filled_surface_states_above_valence_top_eV": 0.26, "tensile_surface_stress_averaged_over_directions_N_per_m": -0.3, "outer_atoms_move_out_from_slab_middle_A": {"S": -0.06}}, "ground_state": {"method": "r²SCAN", "program": "dft", "energy_above_hull_meV_per_atom": 19, "magnetic_order": "none"}, "notes_on_the_results": {"notes": ["The cut breaks 15.6 Ba–S (3.27 Å) and 7.8 Cu–S (2.39 Å) bonds per nm², besides 7.8 Cu–Cu (2.75 Å) contacts, for the two new faces together.", "Another cut of this face gives 0.56 J/m².", "The remaining notes are on the crystal's structure and ground state.", "The crystal lies 19 meV per atom above another structure of this formula, one from our own calculations in space group P2_1/c.", "Another structure of this formula, a measured one (COD 1521193) in space group Pnma, lies 9 meV per atom below the crystal."]}, "run_times": {"this_property": ["The learned potential PET-OMat, first guess at the structure, which DFT may not use (5 atoms): 7 s on 4 vCPUs (AMD EPYC).", "The learned potential PET-OMat, screening and relaxations of candidate slabs, 4 runs (at most 128 atoms): from 36 s (1 face) to 5.2 min (12 faces) on 16 vCPUs (AMD EPYC), summing to 7.5 min.", "r²SCAN relaxation in a fixed cell, 8 runs (cell with vacuum): from 13 s (20 atoms, 25 k-points, 4 steps) to 55 s (60 atoms, 12 k-points, 6 steps) on 16 vCPUs (AMD EPYC), summing to 3.7 min.", "r²SCAN single point, 8 runs (cell with vacuum): from 15 s (20 atoms, 64 k-points) to 57 s (35 atoms, 32 k-points) on 16 vCPUs (AMD EPYC), summing to 4.0 min.", "r²SCAN single point, 8 runs: from 9 s (5 atoms, 384 k-points) to 23 s (25 atoms, 10 k-points, cell with vacuum) on 4 vCPUs (AMD EPYC), summing to 2.2 min.", "r²SCAN single point with band energies, 4 runs (cell with vacuum): from 36 s (30 atoms, 36 k-points, bands at 28 k-points) to 96 s (60 atoms, 20 k-points, bands at 20 k-points) on 16 vCPUs (AMD EPYC), summing to 4.5 min.", "r²SCAN single point with band energies, 2 runs (5 atoms, bands at 1 k-point): 5 s (147 k-points) and 5 s (243 k-points) on 4 vCPUs (AMD EPYC).", "HSE06 single point with band energies (5 atoms, 147 k-points, bands at 1 k-point): 11 s on 16 vCPUs (AMD EPYC).", "HSE06 single point, 4 runs (cell with vacuum): from 21 s (20 atoms, 9 k-points) to 2.1 min (40 atoms, 9 k-points) on 16 vCPUs (AMD EPYC), summing to 4.1 min.", "Together these used 6.6 vCPU-hours.", "These runs were for 4 cuts of its faces together."]}}